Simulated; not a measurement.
{"material": "amorphous Sc₀.₇La₀.₃O₁.₅ on 4H-SiC", "family": "amorphous insulators on GaN and silicon carbide", "design": {"channel": "4H-SiC", "host": "Sc", "guest": "La", "share": 0.3, "nitrogen": 0}, "what": "one periodic stack of amorphous Sc₀.₇La₀.₃O₁.₅ and 4H-SiC(0001), with two interfaces", "formula": "La12Sc28C120H24O72Si120", "method": "Quenched from the melt with the learned potential PET-MAD, and partly relaxed in r²SCAN with the channel's inner planes held. The barriers use this stack's line-up, HSE06 edges for the channel, and dielectric-dependent PBE0 edges for the vibrating glass. The channel is two mirrored halves, whose backs are capped with hydrogen and face each other across a gap.", "check_against_measurements": {"summary": "Barriers for holes were compared with 18 photoemission values from three groups, mostly of simple oxides on GaN. A change of insulator within one group's values was 0.63 eV off, against 1.03 eV for predicting no change, but among the metal oxides alone it was hardly better than predicting no change. Barriers for electrons failed the same check (1.6 eV off, no better than no change), and oxynitrides, the interface's own dipole and the other properties are unchecked.", "properties": {"barrier for holes": {"bar": "missed, with an error in a change of 0.63 eV, where 0.5 was allowed and predicting no change gives 1.03", "least_change_taken_as_resolved": "0.65 eV"}}, "failed": {"barrier for electrons": "an error in a change of 1.63 eV, against a bar of 0.50 and 1.60 for predicting no change"}}, "known_limit": "Against 12 measured cases on GaN and SiC, ten of this method's conduction edges were within about 0.8 eV, as often high as low. MgO's was about 3 eV too low, and that of an oxide of Al and Ti 1.5 eV too high. So a change in the barrier for electrons between insulators was no better than predicting none.", "caveats": ["By our own rule, a cell is partly crystallised if its cations' strongest Bragg peak is over half a perfect crystal's. Glassy ones have 0.15 to 0.4 of it, and some lie between.", "The hybrid's gaps of these glasses can miss those of real films by about 2 eV either way. Silica's is 9.9 eV against a measured 8.9 (Afanas'ev and Stesmans, 2000), and MgO's barriers on GaN are 2.3 eV for holes and 0.1 for electrons, against a measured 1.2 and 2.8 (Supardan and colleagues, 2019)."], "quench_ps": 13.8, "partly_crystallised": false, "strongest_bragg_peak_of_the_cations": 0.336, "barriers_ev": {"electrons": 0.799, "holes": 1.802}, "r2scan_gap_at_one_k_point_ev": 1.325, "largest_force_left_ev_angstrom": 0.072, "structure_from_learned_potential": {"lattice_angstrom": [[9.228, 5.328, 0.0], [-9.228, 5.328, 0.0], [0.0, 0.0, 45.665]], "sites_fractional": [["Si", 0.0004, 0.5023, 0.6016], ["Si", 0.1678, 0.8343, 0.601], ["Si", 0.0025, 0.0041, 0.6011], ["Si", 0.1728, 0.335, 0.6007], ["Si", 0.3335, 0.6651, 0.6001], ["Si", 0.3367, 0.1678, 0.5997], ["Si", 0.5036, 0.5014, 0.6008], ["Si", 0.6687, 0.8322, 0.6003], ["Si", 0.4975, 0.9979, 0.5992], ["Si", 0.6693, 0.3369, 0.6004], ["Si", 0.8354, 0.6679, 0.6017], ["Si", 0.8343, 0.1679, 0.5919], ["C", 0.1676, 0.6673, 0.5868], ["C", 0.3335, 0.0005, 0.5858], ["C", 0.1688, 0.1677, 0.5866], ["C", 0.336, 0.5004, 0.5864], ["C", 0.5021, 0.8329, 0.5865], ["C", 0.5018, 0.3349, 0.5862], ["C", 0.6686, 0.6675, 0.5866], ["C", 0.8341, 0.9997, 0.5863], ["C", 0.6665, 0.1671, 0.5864], ["C", 0.8355, 0.5018, 0.5866], ["C", 0.0013, 0.8363, 0.5875], ["C", 0.0035, 0.3349, 0.5873], ["Si", 0.1666, 0.6671, 0.5454], ["Si", 0.3326, 0.9996, 0.5449], ["Si", 0.1674, 0.1667, 0.5452], ["Si", 0.3341, 0.5, 0.5451], ["Si", 0.4998, 0.8324, 0.5451], ["Si", 0.5002, 0.3341, 0.5451], ["Si", 0.6666, 0.6662, 0.5453], ["Si", 0.8334, 0.999, 0.5442], ["Si", 0.6659, 0.1668, 0.5442], ["Si", 0.8338, 0.5012, 0.5454], ["Si", 0.0005, 0.8338, 0.5457], ["Si", 0.0015, 0.3346, 0.5446], ["C", 0.1667, 0.5, 0.5313], ["C", 0.3333, 0.8333, 0.5313], ["C", 0.1667, 1.0, 0.5313], ["C", 0.3333, 0.3333, 0.5313], ["C", 0.5, 0.6667, 0.5313], ["C", 0.5, 0.1667, 0.5313], ["C", 0.6667, 0.5, 0.5313], ["C", 0.8333, 0.8333, 0.5313], ["C", 0.6667, 1.0, 0.5313], ["C", 0.8333, 0.3333, 0.5313], ["C", 0.0, 0.6667, 0.5313], ["C", 0.0, 0.1667, 0.5313], ["Si", 0.1667, 0.5, 0.4898], ["Si", 0.3333, 0.8333, 0.4898], ["Si", 0.1667, 1.0, 0.4898], ["Si", 0.3333, 0.3333, 0.4898], ["Si", 0.5, 0.6667, 0.4898], ["Si", 0.5, 0.1667, 0.4898], ["Si", 0.6667, 0.5, 0.4898], ["Si", 0.8333, 0.8333, 0.4898], ["Si", 0.6667, 1.0, 0.4898], ["Si", 0.8333, 0.3333, 0.4898], ["Si", 0.0, 0.6667, 0.4898], ["Si", 0.0, 0.1667, 0.4898], ["C", 0.1667, 0.6667, 0.476], ["C", 0.3333, 0.0, 0.476], ["C", 0.1667, 0.1667, 0.476], ["C", 0.3333, 0.5, 0.476], ["C", 0.5, 0.8333, 0.476], ["C", 0.5, 0.3333, 0.476], ["C", 0.6667, 0.6667, 0.476], ["C", 0.8333, 0.0, 0.476], ["C", 0.6667, 0.1667, 0.476], ["C", 0.8333, 0.5, 0.476], ["C", 0.0, 0.8333, 0.476], ["C", 0.0, 0.3333, 0.476], ["Si", 0.1667, 0.6667, 0.4347], ["Si", 0.3333, 0.0, 0.4347], ["Si", 0.1667, 0.1667, 0.4347], ["Si", 0.3333, 0.5, 0.4347], ["Si", 0.5, 0.8333, 0.4347], ["Si", 0.5, 0.3333, 0.4347], ["Si", 0.6667, 0.6667, 0.4347], ["Si", 0.8333, 0.0, 0.4347], ["Si", 0.6667, 0.1667, 0.4347], ["Si", 0.8333, 0.5, 0.4347], ["Si", 0.0, 0.8333, 0.4347], ["Si", 0.0, 0.3333, 0.4347], ["C", 1.0, 0.5, 0.421], ["C", 0.1667, 0.8333, 0.421], ["C", 0.0, 0.0, 0.421], ["C", 0.1667, 0.3333, 0.421], ["C", 0.3333, 0.6667, 0.421], ["C", 0.3333, 0.1667, 0.421], ["C", 0.5, 0.5, 0.421], ["C", 0.6667, 0.8333, 0.421], ["C", 0.5, 1.0, 0.421], ["C", 0.6667, 0.3333, 0.421], ["C", 0.8333, 0.6667, 0.421], ["C", 0.8333, 0.1667, 0.421], ["Si", 1.0, 0.5, 0.3796], ["Si", 0.1667, 0.8333, 0.3796], ["Si", 0.0, 0.0, 0.3796], ["Si", 0.1667, 0.3333, 0.3796], ["Si", 0.3333, 0.6667, 0.3796], ["Si", 0.3333, 0.1667, 0.3796], ["Si", 0.5, 0.5, 0.3796], ["Si", 0.6667, 0.8333, 0.3796], ["Si", 0.5, 1.0, 0.3796], ["Si", 0.6667, 0.3333, 0.3796], ["Si", 0.8333, 0.6667, 0.3796], ["Si", 0.8333, 0.1667, 0.3796], ["C", 0.1667, 0.6667, 0.3658], ["C", 0.3333, 0.0, 0.3658], ["C", 0.1667, 0.1667, 0.3658], ["C", 0.3333, 0.5, 0.3658], ["C", 0.5, 0.8333, 0.3658], ["C", 0.5, 0.3333, 0.3658], ["C", 0.6667, 0.6667, 0.3658], ["C", 0.8333, 0.0, 0.3658], ["C", 0.6667, 0.1667, 0.3658], ["C", 0.8333, 0.5, 0.3658], ["C", 0.0, 0.8333, 0.3658], ["C", 0.0, 0.3333, 0.3658], ["H", 0.1667, 0.6667, 0.3423], ["H", 0.3333, 0.0, 0.3423], ["H", 0.1667, 0.1667, 0.3423], ["H", 0.3333, 0.5, 0.3423], ["H", 0.5, 0.8333, 0.3423], ["H", 0.5, 0.3333, 0.3423], ["H", 0.6667, 0.6667, 0.3423], ["H", 0.8333, 0.0, 0.3423], ["H", 0.6667, 0.1667, 0.3423], ["H", 0.8333, 0.5, 0.3423], ["H", 0.0, 0.8333, 0.3423], ["H", 0.0, 0.3333, 0.3423], ["Si", 0.0022, 0.5032, 0.0001], ["Si", 0.1668, 0.8355, 0.9994], ["Si", 0.9955, 0.9968, 0.9999], ["Si", 0.1675, 0.3377, 0.9995], ["Si", 0.334, 0.6681, 0.9992], ["Si", 0.3323, 0.1673, 0.998], ["Si", 0.498, 0.5009, 0.9995], ["Si", 0.665, 0.835, 0.9997], ["Si", 0.5001, 0.0031, 0.0014], ["Si", 0.6671, 0.3341, 0.9995], ["Si", 0.8322, 0.6677, 0.9995], ["Si", 0.8311, 0.1665, 0.9999], ["C", 0.1674, 0.6692, 0.0133], ["C", 0.3318, 0.0019, 0.0133], ["C", 0.1655, 0.1675, 0.0121], ["C", 0.3328, 0.5017, 0.0138], ["C", 0.4993, 0.8347, 0.0135], ["C", 0.499, 0.333, 0.0127], ["C", 0.6661, 0.6681, 0.0131], ["C", 0.8316, 0.0006, 0.0138], ["C", 0.6669, 0.1688, 0.0142], ["C", 0.8339, 0.5014, 0.0131], ["C", 0.9995, 0.8327, 0.0136], ["C", 0.9992, 0.3346, 0.0131], ["Si", 0.1668, 0.6672, 0.055], ["Si", 0.3328, 0.0005, 0.055], ["Si", 0.1669, 0.167, 0.0545], ["Si", 0.3332, 0.5002, 0.055], ["Si", 0.4999, 0.8332, 0.0551], ["Si", 0.4995, 0.3328, 0.0546], ["Si", 0.6666, 0.667, 0.0548], ["Si", 0.8329, 0.0, 0.0551], ["Si", 0.6668, 0.1672, 0.0554], ["Si", 0.8335, 0.5003, 0.0549], ["Si", 0.9999, 0.833, 0.055], ["Si", 0.9999, 0.3336, 0.055], ["C", 0.1667, 0.5, 0.0688], ["C", 0.3333, 0.8333, 0.0688], ["C", 0.1667, 1.0, 0.0688], ["C", 0.3333, 0.3333, 0.0688], ["C", 0.5, 0.6667, 0.0688], ["C", 0.5, 0.1667, 0.0688], ["C", 0.6667, 0.5, 0.0688], ["C", 0.8333, 0.8333, 0.0688], ["C", 0.6667, 1.0, 0.0688], ["C", 0.8333, 0.3333, 0.0688], ["C", 0.0, 0.6667, 0.0688], ["C", 0.0, 0.1667, 0.0688], ["Si", 0.1667, 0.5, 0.1103], ["Si", 0.3333, 0.8333, 0.1103], ["Si", 0.1667, 1.0, 0.1103], ["Si", 0.3333, 0.3333, 0.1103], ["Si", 0.5, 0.6667, 0.1103], ["Si", 0.5, 0.1667, 0.1103], ["Si", 0.6667, 0.5, 0.1103], ["Si", 0.8333, 0.8333, 0.1103], ["Si", 0.6667, 1.0, 0.1103], ["Si", 0.8333, 0.3333, 0.1103], ["Si", 0.0, 0.6667, 0.1103], ["Si", 0.0, 0.1667, 0.1103], ["C", 0.1667, 0.6667, 0.1241], ["C", 0.3333, 0.0, 0.1241], ["C", 0.1667, 0.1667, 0.1241], ["C", 0.3333, 0.5, 0.1241], ["C", 0.5, 0.8333, 0.1241], ["C", 0.5, 0.3333, 0.1241], ["C", 0.6667, 0.6667, 0.1241], ["C", 0.8333, 0.0, 0.1241], ["C", 0.6667, 0.1667, 0.1241], ["C", 0.8333, 0.5, 0.1241], ["C", 0.0, 0.8333, 0.1241], ["C", 0.0, 0.3333, 0.1241], ["Si", 0.1667, 0.6667, 0.1654], ["Si", 0.3333, 0.0, 0.1654], ["Si", 0.1667, 0.1667, 0.1654], ["Si", 0.3333, 0.5, 0.1654], ["Si", 0.5, 0.8333, 0.1654], ["Si", 0.5, 0.3333, 0.1654], ["Si", 0.6667, 0.6667, 0.1654], ["Si", 0.8333, 0.0, 0.1654], ["Si", 0.6667, 0.1667, 0.1654], ["Si", 0.8333, 0.5, 0.1654], ["Si", 0.0, 0.8333, 0.1654], ["Si", 0.0, 0.3333, 0.1654], ["C", 1.0, 0.5, 0.1791], ["C", 0.1667, 0.8333, 0.1791], ["C", 0.0, 0.0, 0.1791], ["C", 0.1667, 0.3333, 0.1791], ["C", 0.3333, 0.6667, 0.1791], ["C", 0.3333, 0.1667, 0.1791], ["C", 0.5, 0.5, 0.1791], ["C", 0.6667, 0.8333, 0.1791], ["C", 0.5, 1.0, 0.1791], ["C", 0.6667, 0.3333, 0.1791], ["C", 0.8333, 0.6667, 0.1791], ["C", 0.8333, 0.1667, 0.1791], ["Si", 1.0, 0.5, 0.2205], ["Si", 0.1667, 0.8333, 0.2205], ["Si", 0.0, 0.0, 0.2205], ["Si", 0.1667, 0.3333, 0.2205], ["Si", 0.3333, 0.6667, 0.2205], ["Si", 0.3333, 0.1667, 0.2205], ["Si", 0.5, 0.5, 0.2205], ["Si", 0.6667, 0.8333, 0.2205], ["Si", 0.5, 1.0, 0.2205], ["Si", 0.6667, 0.3333, 0.2205], ["Si", 0.8333, 0.6667, 0.2205], ["Si", 0.8333, 0.1667, 0.2205], ["C", 0.1667, 0.6667, 0.2344], ["C", 0.3333, 0.0, 0.2344], ["C", 0.1667, 0.1667, 0.2344], ["C", 0.3333, 0.5, 0.2344], ["C", 0.5, 0.8333, 0.2344], ["C", 0.5, 0.3333, 0.2344], ["C", 0.6667, 0.6667, 0.2344], ["C", 0.8333, 0.0, 0.2344], ["C", 0.6667, 0.1667, 0.2344], ["C", 0.8333, 0.5, 0.2344], ["C", 0.0, 0.8333, 0.2344], ["C", 0.0, 0.3333, 0.2344], ["H", 0.1667, 0.6667, 0.2578], ["H", 0.3333, 0.0, 0.2578], ["H", 0.1667, 0.1667, 0.2578], ["H", 0.3333, 0.5, 0.2578], ["H", 0.5, 0.8333, 0.2578], ["H", 0.5, 0.3333, 0.2578], ["H", 0.6667, 0.6667, 0.2578], ["H", 0.8333, 0.0, 0.2578], ["H", 0.6667, 0.1667, 0.2578], ["H", 0.8333, 0.5, 0.2578], ["H", 0.0, 0.8333, 0.2578], ["H", 0.0, 0.3333, 0.2578], ["La", 0.4237, 0.52, 0.7858], ["O", 0.8321, 0.6709, 0.6369], ["O", 0.2421, 0.0167, 0.7466], ["O", 0.1734, 0.8385, 0.6367], ["O", 0.0155, 0.1876, 0.8587], ["La", 0.5705, 0.6336, 0.8604], ["Sc", 0.544, 0.1099, 0.8796], ["O", 0.0095, 0.5082, 0.9629], ["O", 0.4413, 0.9372, 0.8512], ["O", 0.2634, 0.2818, 0.7511], ["O", 0.1499, 0.6638, 0.9125], ["O", 0.8112, 0.6661, 0.8492], ["Sc", 0.8576, 0.1534, 0.8865], ["O", 0.4919, 0.9002, 0.7394], ["O", 0.7049, 0.8803, 0.8633], ["Sc", 0.8024, 0.8115, 0.935], ["Sc", 0.4139, 0.0003, 0.7699], ["O", 0.8899, 0.4638, 0.7499], ["O", 0.5605, 0.6682, 0.7461], ["O", 0.5058, 0.6776, 0.6845], ["O", 0.4597, 0.9225, 0.9108], ["O", 0.6658, 0.5032, 0.6913], ["Sc", 0.1871, 0.5242, 0.9366], ["Sc", 0.5857, 0.2969, 0.812], ["O", 0.1695, 0.038, 0.8402], ["Sc", 0.3346, 0.5016, 0.6658], ["O", 0.3464, 0.3312, 0.6861], ["O", 0.8359, 0.8393, 0.693], ["O", 0.9819, 0.8366, 0.9111], ["O", 0.3409, 0.6612, 0.6358], ["O", 0.2432, 0.8236, 0.7915], ["La", 0.1134, 0.1608, 0.9311], ["Sc", 0.7667, 0.2629, 0.7663], ["Sc", 0.6969, 0.6741, 0.6671], ["O", 0.3478, 0.8387, 0.6858], ["Sc", 0.362, 0.1941, 0.7233], ["O", 0.5522, 0.2001, 0.7449], ["Sc", 0.5984, 0.0787, 0.713], ["O", 0.8366, 0.4972, 0.9132], ["O", 0.5961, 0.449, 0.7851], ["La", 0.5669, 0.4219, 0.9279], ["O", 0.3646, 0.106, 0.8994], ["La", 0.1439, 0.0952, 0.7859], ["O", 0.1963, 0.0289, 0.6892], ["O", 0.3286, 0.1586, 0.9613], ["La", 0.9378, 0.9038, 0.8629], ["O", 0.8345, 0.6709, 0.9632], ["O", 0.6571, 0.6502, 0.9087], ["La", 0.0892, 0.6487, 0.6755], ["La", 0.0785, 0.3262, 0.7305], ["La", 0.7178, 0.9169, 0.7648], ["O", 0.503, 0.0111, 0.9653], ["Sc", 0.3295, 0.2213, 0.8626], ["O", 0.7892, 0.1454, 0.7348], ["Sc", 0.2679, 0.92, 0.8294], ["O", 0.9818, 0.9825, 0.9645], ["O", 0.9961, 0.0271, 0.6364], ["O", 0.6779, 0.338, 0.9634], ["O", 0.3383, 0.1666, 0.636], ["O", 0.9917, 0.3004, 0.7802], ["La", 0.75, 0.5685, 0.7381], ["O", 0.7023, 0.1767, 0.9111], ["Sc", 0.1884, 0.4018, 0.8651], ["Sc", 0.9998, 0.6871, 0.9348], ["Sc", 0.6454, 0.9925, 0.9378], ["O", 0.1666, 0.3478, 0.9633], ["Sc", 0.5053, 0.8396, 0.6602], ["O", 0.3277, 0.6627, 0.9637], ["Sc", 0.5339, 0.3407, 0.6644], ["O", 0.02, 0.1593, 0.6912], ["O", 0.6614, 0.3279, 0.6352], ["O", 0.2884, 0.321, 0.8954], ["Sc", 0.0361, 0.9093, 0.719], ["O", 0.017, 0.34, 0.9096], ["O", 0.1705, 0.8405, 0.9628], ["O", 0.9864, 0.7103, 0.7153], ["O", 0.2114, 0.5272, 0.6965], ["O", 0.3313, 0.386, 0.8364], ["O", 0.5432, 0.2873, 0.8563], ["O", 0.4894, 0.1647, 0.6889], ["Sc", 0.9115, 0.2396, 0.8222], ["O", 0.4946, 0.499, 0.9642], ["Sc", 0.8482, 0.0033, 0.6716], ["O", 0.9481, 0.9363, 0.7558], ["Sc", 0.3443, 0.9939, 0.938], ["O", 0.7352, 0.1585, 0.8531], ["O", 0.0657, 0.451, 0.837], ["Sc", 0.3067, 0.7679, 0.8825], ["O", 0.8387, 0.0035, 0.9151], ["O", 0.8026, 0.363, 0.8087], ["O", 0.1392, 0.7508, 0.8549], ["O", 0.6807, 0.8388, 0.6365], ["O", 0.0032, 0.4996, 0.6364], ["La", 0.0758, 0.5651, 0.7874], ["Sc", 0.6345, 0.9499, 0.8297], ["O", 0.6655, 0.844, 0.9634], ["Sc", 0.3356, 0.9962, 0.6637], ["O", 0.2533, 0.5658, 0.7565], ["Sc", 0.4001, 0.6907, 0.7241], ["O", 0.51, 0.5029, 0.6372], ["O", 0.8415, 0.0263, 0.81], ["O", 0.385, 0.1214, 0.8024], ["O", 0.3382, 0.6046, 0.8792], ["O", 0.6721, 0.0105, 0.6803], ["O", 0.5527, 0.7479, 0.8107], ["La", 0.9166, 0.5374, 0.8635], ["O", 0.4869, 0.9907, 0.6344], ["Sc", 0.1719, 0.1721, 0.6637], ["Sc", 0.8418, 0.3399, 0.9378], ["O", 0.1866, 0.3404, 0.6364], ["O", 0.616, 0.0666, 0.791], ["O", 0.8192, 0.1652, 0.9639]]}, "structure_after_r2scan": {"lattice_angstrom": [[9.228, 5.328, 0.0], [-9.228, 5.328, 0.0], [0.0, 0.0, 45.665]], "sites_fractional": [["Si", 0.9993, 0.4995, 0.6016], ["Si", 0.1669, 0.8322, 0.6012], ["Si", 0.0018, 0.0021, 0.6011], ["Si", 0.1717, 0.3327, 0.601], ["Si", 0.3321, 0.6629, 0.6005], ["Si", 0.3361, 0.1658, 0.6001], ["Si", 0.503, 0.4993, 0.6011], ["Si", 0.668, 0.8302, 0.6005], ["Si", 0.4973, 0.996, 0.5995], ["Si", 0.6688, 0.3349, 0.6009], ["Si", 0.8349, 0.6658, 0.6019], ["Si", 0.8338, 0.1667, 0.5924], ["C", 0.1668, 0.6655, 0.587], ["C", 0.3332, 0.9989, 0.5861], ["C", 0.1684, 0.1659, 0.5867], ["C", 0.3354, 0.4988, 0.5867], ["C", 0.5011, 0.8308, 0.5868], ["C", 0.5013, 0.3331, 0.5866], ["C", 0.6682, 0.6657, 0.5869], ["C", 0.8335, 0.9984, 0.5865], ["C", 0.6659, 0.1655, 0.5865], ["C", 0.8347, 0.5, 0.5868], ["C", 0.0006, 0.8344, 0.5876], ["C", 0.0031, 0.3332, 0.5871], ["Si", 0.1664, 0.6668, 0.5456], ["Si", 0.3325, 0.9993, 0.5451], ["Si", 0.1675, 0.1664, 0.5453], ["Si", 0.3341, 0.4996, 0.5454], ["Si", 0.4995, 0.8319, 0.5453], ["Si", 0.5002, 0.3339, 0.5453], ["Si", 0.6664, 0.6658, 0.5455], ["Si", 0.8332, 0.9989, 0.5443], ["Si", 0.6659, 0.1666, 0.5443], ["Si", 0.8336, 0.5008, 0.5456], ["Si", 0.0004, 0.8335, 0.5458], ["Si", 0.0012, 0.3341, 0.5446], ["C", 0.1667, 0.5, 0.5313], ["C", 0.3333, 0.8333, 0.5313], ["C", 0.1667, 1.0, 0.5313], ["C", 0.3333, 0.3333, 0.5313], ["C", 0.5, 0.6667, 0.5313], ["C", 0.5, 0.1667, 0.5313], ["C", 0.6667, 0.5, 0.5313], ["C", 0.8333, 0.8333, 0.5313], ["C", 0.6667, 1.0, 0.5313], ["C", 0.8333, 0.3333, 0.5313], ["C", 0.0, 0.6667, 0.5313], ["C", 0.0, 0.1667, 0.5313], ["Si", 0.1667, 0.5, 0.4898], ["Si", 0.3333, 0.8333, 0.4898], ["Si", 0.1667, 1.0, 0.4898], ["Si", 0.3333, 0.3333, 0.4898], ["Si", 0.5, 0.6667, 0.4898], ["Si", 0.5, 0.1667, 0.4898], ["Si", 0.6667, 0.5, 0.4898], ["Si", 0.8333, 0.8333, 0.4898], ["Si", 0.6667, 1.0, 0.4898], ["Si", 0.8333, 0.3333, 0.4898], ["Si", 0.0, 0.6667, 0.4898], ["Si", 0.0, 0.1667, 0.4898], ["C", 0.1667, 0.6667, 0.476], ["C", 0.3333, 0.0, 0.476], ["C", 0.1667, 0.1667, 0.476], ["C", 0.3333, 0.5, 0.476], ["C", 0.5, 0.8333, 0.476], ["C", 0.5, 0.3333, 0.476], ["C", 0.6667, 0.6667, 0.476], ["C", 0.8333, 0.0, 0.476], ["C", 0.6667, 0.1667, 0.476], ["C", 0.8333, 0.5, 0.476], ["C", 0.0, 0.8333, 0.476], ["C", 0.0, 0.3333, 0.476], ["Si", 0.1667, 0.6667, 0.4347], ["Si", 0.3333, 0.0, 0.4347], ["Si", 0.1667, 0.1667, 0.4347], ["Si", 0.3333, 0.5, 0.4347], ["Si", 0.5, 0.8333, 0.4347], ["Si", 0.5, 0.3333, 0.4347], ["Si", 0.6667, 0.6667, 0.4347], ["Si", 0.8333, 0.0, 0.4347], ["Si", 0.6667, 0.1667, 0.4347], ["Si", 0.8333, 0.5, 0.4347], ["Si", 0.0, 0.8333, 0.4347], ["Si", 0.0, 0.3333, 0.4347], ["C", 1.0, 0.5, 0.421], ["C", 0.1667, 0.8333, 0.421], ["C", 0.0, 0.0, 0.421], ["C", 0.1667, 0.3333, 0.421], ["C", 0.3333, 0.6667, 0.421], ["C", 0.3333, 0.1667, 0.421], ["C", 0.5, 0.5, 0.421], ["C", 0.6667, 0.8333, 0.421], ["C", 0.5, 1.0, 0.421], ["C", 0.6667, 0.3333, 0.421], ["C", 0.8333, 0.6667, 0.421], ["C", 0.8333, 0.1667, 0.421], ["Si", 1.0, 0.5, 0.3796], ["Si", 0.1667, 0.8333, 0.3796], ["Si", 0.0, 0.0, 0.3796], ["Si", 0.1667, 0.3333, 0.3796], ["Si", 0.3333, 0.6667, 0.3796], ["Si", 0.3333, 0.1667, 0.3796], ["Si", 0.5, 0.5, 0.3796], ["Si", 0.6667, 0.8333, 0.3796], ["Si", 0.5, 1.0, 0.3796], ["Si", 0.6667, 0.3333, 0.3796], ["Si", 0.8333, 0.6667, 0.3796], ["Si", 0.8333, 0.1667, 0.3796], ["C", 0.1667, 0.6667, 0.3658], ["C", 0.3333, 0.0, 0.3658], ["C", 0.1667, 0.1667, 0.3658], ["C", 0.3333, 0.5, 0.3658], ["C", 0.5, 0.8333, 0.3658], ["C", 0.5, 0.3333, 0.3658], ["C", 0.6667, 0.6667, 0.3658], ["C", 0.8333, 0.0, 0.3658], ["C", 0.6667, 0.1667, 0.3658], ["C", 0.8333, 0.5, 0.3658], ["C", 0.0, 0.8333, 0.3658], ["C", 0.0, 0.3333, 0.3658], ["H", 0.1667, 0.6667, 0.3423], ["H", 0.3333, 0.0, 0.3423], ["H", 0.1667, 0.1667, 0.3423], ["H", 0.3333, 0.5, 0.3423], ["H", 0.5, 0.8333, 0.3423], ["H", 0.5, 0.3333, 0.3423], ["H", 0.6667, 0.6667, 0.3423], ["H", 0.8333, 0.0, 0.3423], ["H", 0.6667, 0.1667, 0.3423], ["H", 0.8333, 0.5, 0.3423], ["H", 0.0, 0.8333, 0.3423], ["H", 0.0, 0.3333, 0.3423], ["Si", 0.0033, 0.5041, 0.9998], ["Si", 0.1645, 0.835, 0.0006], ["Si", 0.9933, 0.9956, 0.0004], ["Si", 0.1673, 0.337, 0.9986], ["Si", 0.3334, 0.6673, 0.9997], ["Si", 0.332, 0.1651, 0.9977], ["Si", 0.4977, 0.4997, 0.9997], ["Si", 0.6642, 0.834, 0.0002], ["Si", 0.4978, 0.0007, 0.0011], ["Si", 0.6677, 0.3339, 0.9999], ["Si", 0.8322, 0.6675, 0.9999], ["Si", 0.8308, 0.1663, 0.0002], ["C", 0.1673, 0.6689, 0.0137], ["C", 0.3316, 0.0011, 0.0136], ["C", 0.1651, 0.1668, 0.0118], ["C", 0.3323, 0.5004, 0.0137], ["C", 0.4987, 0.8339, 0.0138], ["C", 0.4988, 0.3319, 0.0127], ["C", 0.6655, 0.6672, 0.0133], ["C", 0.8305, 0.0004, 0.0141], ["C", 0.6654, 0.1672, 0.0141], ["C", 0.8345, 0.5015, 0.0132], ["C", 0.9979, 0.8325, 0.0143], ["C", 0.9996, 0.3346, 0.0128], ["Si", 0.1667, 0.6669, 0.055], ["Si", 0.333, 0.0005, 0.055], ["Si", 0.1668, 0.167, 0.0542], ["Si", 0.3329, 0.4998, 0.0548], ["Si", 0.4997, 0.8331, 0.0551], ["Si", 0.4993, 0.3324, 0.0545], ["Si", 0.6665, 0.6668, 0.0548], ["Si", 0.8326, 0.0, 0.0552], ["Si", 0.6664, 0.1667, 0.0552], ["Si", 0.8337, 0.5004, 0.0548], ["Si", 0.9994, 0.8329, 0.0553], ["Si", 0.0001, 0.3336, 0.0547], ["C", 0.1667, 0.5, 0.0688], ["C", 0.3333, 0.8333, 0.0688], ["C", 0.1667, 1.0, 0.0688], ["C", 0.3333, 0.3333, 0.0688], ["C", 0.5, 0.6667, 0.0688], ["C", 0.5, 0.1667, 0.0688], ["C", 0.6667, 0.5, 0.0688], ["C", 0.8333, 0.8333, 0.0688], ["C", 0.6667, 1.0, 0.0688], ["C", 0.8333, 0.3333, 0.0688], ["C", 0.0, 0.6667, 0.0688], ["C", 0.0, 0.1667, 0.0688], ["Si", 0.1667, 0.5, 0.1103], ["Si", 0.3333, 0.8333, 0.1103], ["Si", 0.1667, 1.0, 0.1103], ["Si", 0.3333, 0.3333, 0.1103], ["Si", 0.5, 0.6667, 0.1103], ["Si", 0.5, 0.1667, 0.1103], ["Si", 0.6667, 0.5, 0.1103], ["Si", 0.8333, 0.8333, 0.1103], ["Si", 0.6667, 1.0, 0.1103], ["Si", 0.8333, 0.3333, 0.1103], ["Si", 0.0, 0.6667, 0.1103], ["Si", 0.0, 0.1667, 0.1103], ["C", 0.1667, 0.6667, 0.1241], ["C", 0.3333, 0.0, 0.1241], ["C", 0.1667, 0.1667, 0.1241], ["C", 0.3333, 0.5, 0.1241], ["C", 0.5, 0.8333, 0.1241], ["C", 0.5, 0.3333, 0.1241], ["C", 0.6667, 0.6667, 0.1241], ["C", 0.8333, 0.0, 0.1241], ["C", 0.6667, 0.1667, 0.1241], ["C", 0.8333, 0.5, 0.1241], ["C", 0.0, 0.8333, 0.1241], ["C", 0.0, 0.3333, 0.1241], ["Si", 0.1667, 0.6667, 0.1654], ["Si", 0.3333, 0.0, 0.1654], ["Si", 0.1667, 0.1667, 0.1654], ["Si", 0.3333, 0.5, 0.1654], ["Si", 0.5, 0.8333, 0.1654], ["Si", 0.5, 0.3333, 0.1654], ["Si", 0.6667, 0.6667, 0.1654], ["Si", 0.8333, 0.0, 0.1654], ["Si", 0.6667, 0.1667, 0.1654], ["Si", 0.8333, 0.5, 0.1654], ["Si", 0.0, 0.8333, 0.1654], ["Si", 0.0, 0.3333, 0.1654], ["C", 1.0, 0.5, 0.1791], ["C", 0.1667, 0.8333, 0.1791], ["C", 0.0, 0.0, 0.1791], ["C", 0.1667, 0.3333, 0.1791], ["C", 0.3333, 0.6667, 0.1791], ["C", 0.3333, 0.1667, 0.1791], ["C", 0.5, 0.5, 0.1791], ["C", 0.6667, 0.8333, 0.1791], ["C", 0.5, 1.0, 0.1791], ["C", 0.6667, 0.3333, 0.1791], ["C", 0.8333, 0.6667, 0.1791], ["C", 0.8333, 0.1667, 0.1791], ["Si", 1.0, 0.5, 0.2205], ["Si", 0.1667, 0.8333, 0.2205], ["Si", 0.0, 0.0, 0.2205], ["Si", 0.1667, 0.3333, 0.2205], ["Si", 0.3333, 0.6667, 0.2205], ["Si", 0.3333, 0.1667, 0.2205], ["Si", 0.5, 0.5, 0.2205], ["Si", 0.6667, 0.8333, 0.2205], ["Si", 0.5, 1.0, 0.2205], ["Si", 0.6667, 0.3333, 0.2205], ["Si", 0.8333, 0.6667, 0.2205], ["Si", 0.8333, 0.1667, 0.2205], ["C", 0.1667, 0.6667, 0.2344], ["C", 0.3333, 0.0, 0.2344], ["C", 0.1667, 0.1667, 0.2344], ["C", 0.3333, 0.5, 0.2344], ["C", 0.5, 0.8333, 0.2344], ["C", 0.5, 0.3333, 0.2344], ["C", 0.6667, 0.6667, 0.2344], ["C", 0.8333, 0.0, 0.2344], ["C", 0.6667, 0.1667, 0.2344], ["C", 0.8333, 0.5, 0.2344], ["C", 0.0, 0.8333, 0.2344], ["C", 0.0, 0.3333, 0.2344], ["H", 0.1667, 0.6667, 0.2578], ["H", 0.3333, 0.0, 0.2578], ["H", 0.1667, 0.1667, 0.2578], ["H", 0.3333, 0.5, 0.2578], ["H", 0.5, 0.8333, 0.2578], ["H", 0.5, 0.3333, 0.2578], ["H", 0.6667, 0.6667, 0.2578], ["H", 0.8333, 0.0, 0.2578], ["H", 0.6667, 0.1667, 0.2578], ["H", 0.8333, 0.5, 0.2578], ["H", 0.0, 0.8333, 0.2578], ["H", 0.0, 0.3333, 0.2578], ["La", 0.4192, 0.4997, 0.7866], ["O", 0.8312, 0.6669, 0.6372], ["O", 0.2382, 0.9988, 0.747], ["O", 0.1728, 0.8356, 0.6369], ["O", 0.013, 0.1696, 0.8616], ["La", 0.5631, 0.5991, 0.862], ["Sc", 0.5437, 0.0952, 0.8801], ["O", 0.0132, 0.5117, 0.9628], ["O", 0.4363, 0.9206, 0.8509], ["O", 0.2529, 0.2597, 0.752], ["O", 0.1894, 0.7197, 0.9179], ["O", 0.801, 0.6483, 0.8497], ["Sc", 0.862, 0.1589, 0.8894], ["O", 0.4863, 0.8819, 0.7406], ["O", 0.6738, 0.8379, 0.8638], ["Sc", 0.7907, 0.7997, 0.9349], ["Sc", 0.4074, 0.9815, 0.7708], ["O", 0.8858, 0.4523, 0.753], ["O", 0.5583, 0.652, 0.7469], ["O", 0.5033, 0.6705, 0.6849], ["O", 0.476, 0.9154, 0.9096], ["O", 0.6616, 0.4969, 0.692], ["Sc", 0.2029, 0.5301, 0.9348], ["Sc", 0.5807, 0.2748, 0.8128], ["O", 0.1572, 0.0149, 0.8404], ["Sc", 0.3318, 0.4947, 0.6659], ["O", 0.3425, 0.3247, 0.6865], ["O", 0.834, 0.8342, 0.6928], ["O", 0.9774, 0.8406, 0.9119], ["O", 0.3373, 0.6571, 0.6364], ["O", 0.2292, 0.8053, 0.792], ["La", 0.124, 0.1429, 0.9326], ["Sc", 0.7619, 0.2459, 0.7673], ["Sc", 0.6942, 0.6666, 0.6672], ["O", 0.3506, 0.8391, 0.6861], ["Sc", 0.3549, 0.1773, 0.7239], ["O", 0.5439, 0.1796, 0.7466], ["Sc", 0.5901, 0.0624, 0.7138], ["O", 0.8531, 0.502, 0.9124], ["O", 0.5929, 0.4299, 0.7867], ["La", 0.5522, 0.3988, 0.9294], ["O", 0.3537, 0.0764, 0.8985], ["La", 0.1336, 0.067, 0.7858], ["O", 0.1956, 0.0228, 0.6899], ["O", 0.3279, 0.1547, 0.961], ["La", 0.919, 0.8943, 0.8626], ["O", 0.8356, 0.6715, 0.9636], ["O", 0.6497, 0.628, 0.9095], ["La", 0.0918, 0.6436, 0.6747], ["La", 0.0743, 0.3132, 0.7312], ["La", 0.7115, 0.899, 0.7661], ["O", 0.4957, 0.0009, 0.9649], ["Sc", 0.3228, 0.199, 0.8628], ["O", 0.7816, 0.1293, 0.7355], ["Sc", 0.2567, 0.8973, 0.8304], ["O", 0.974, 0.9787, 0.9651], ["O", 0.995, 0.0226, 0.6366], ["O", 0.681, 0.3385, 0.9639], ["O", 0.3374, 0.1634, 0.6364], ["O", 0.9788, 0.2726, 0.7809], ["La", 0.75, 0.5598, 0.739], ["O", 0.7026, 0.182, 0.9119], ["Sc", 0.1806, 0.3822, 0.8676], ["Sc", 0.9996, 0.6901, 0.9351], ["Sc", 0.6502, 0.9946, 0.9388], ["O", 0.1681, 0.3462, 0.9622], ["Sc", 0.5034, 0.8338, 0.6605], ["O", 0.3294, 0.6633, 0.9641], ["Sc", 0.5316, 0.3344, 0.665], ["O", 0.0165, 0.1488, 0.6918], ["O", 0.661, 0.3248, 0.6357], ["O", 0.2918, 0.3012, 0.8961], ["Sc", 0.0274, 0.8953, 0.718], ["O", 0.0196, 0.3467, 0.9091], ["O", 0.1612, 0.8399, 0.9646], ["O", 0.982, 0.6973, 0.7141], ["O", 0.2094, 0.5193, 0.6971], ["O", 0.3296, 0.3749, 0.8384], ["O", 0.5405, 0.2743, 0.8572], ["O", 0.4885, 0.159, 0.6898], ["Sc", 0.904, 0.2157, 0.8234], ["O", 0.4952, 0.4954, 0.9644], ["Sc", 0.8451, 0.997, 0.6708], ["O", 0.9359, 0.9034, 0.7564], ["Sc", 0.331, 0.9473, 0.9356], ["O", 0.7321, 0.1359, 0.8548], ["O", 0.0613, 0.4255, 0.8376], ["Sc", 0.3115, 0.7561, 0.8826], ["O", 0.8252, 0.9934, 0.9144], ["O", 0.7984, 0.3435, 0.8111], ["O", 0.1376, 0.7198, 0.8551], ["O", 0.6793, 0.8353, 0.6367], ["O", 0.001, 0.4917, 0.6365], ["La", 0.0736, 0.5457, 0.7892], ["Sc", 0.6219, 0.9233, 0.8308], ["O", 0.6641, 0.8416, 0.964], ["Sc", 0.3362, 0.9932, 0.6635], ["O", 0.25, 0.5456, 0.7578], ["Sc", 0.3984, 0.6742, 0.7252], ["O", 0.5084, 0.4992, 0.6377], ["O", 0.8377, 0.9985, 0.8134], ["O", 0.3788, 0.0994, 0.8041], ["O", 0.308, 0.5729, 0.89], ["O", 0.6698, 0.0031, 0.6807], ["O", 0.5401, 0.7284, 0.8098], ["La", 0.9037, 0.516, 0.8621], ["O", 0.4882, 0.9882, 0.6349], ["Sc", 0.1695, 0.1657, 0.6639], ["Sc", 0.8485, 0.3446, 0.9386], ["O", 0.1842, 0.3347, 0.6366], ["O", 0.6151, 0.0518, 0.7924], ["O", 0.8195, 0.1658, 0.9641]]}, "definitions": "The barrier for holes is the channel's valence edge less the insulator's, and that for electrons is the insulator's conduction edge less the channel's. By our own rule, the glass's valence edge passes over one filled level for every 20 anions, which in oxides usually puts it 0.2 to 0.7 eV under the highest, and with nitrogen can put it further. Its conduction edge passes over up to as many empty levels that are spread over fewer than ten atoms.", "run_times": ["r²SCAN and HSE06 on the channel's crystal (8 atoms): 8 s on 16 vCPUs (Intel Xeon).", "melt, quench and vibrations of the glass with PET-MAD, 6 runs (100 atoms): 1,862 to 2,457 s each on 4 vCPUs (AMD EPYC).", "r²SCAN relaxation of the glass in the DFT code, 6 runs (100 atoms): 125 to 607 s each on 16 vCPUs (AMD EPYC, Intel Xeon).", "levels of the glass in the DFT code, once with HSE06 and twice with dielectric-dependent PBE0, 6 runs (100 atoms): 281 to 528 s each on 16 vCPUs (AMD EPYC).", "melt and quench of the insulator on the channel with PET-MAD, 10 runs (280 atoms): 699 to 2,310 s each on 16 vCPUs (AMD EPYC, Intel Xeon).", "r²SCAN relaxation of the stack in the DFT code, 10 runs (376 atoms): 178 to 380 s each on 16 vCPUs (AMD EPYC, Intel Xeon)."]}